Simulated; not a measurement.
{"formula": "Ce4CIBr4", "space_group": "C2/m", "property": "magnetic ground state among collinear orders", "method": {"name": "r²SCAN+U (U = 1 eV on Ce)", "program": "dft", "known_error": "On oxides and halides of Ce and uranium we have tested it on only two measured magnets, which are too few to give its error."}, "notes": ["The moments are spins alone, and a site's is that within a sphere whose radius is about 0.4 of its atom's shortest bond.", "A label such as Ce1 counts that element's sites, in the structure's order.", "The values with spin–orbit coupling rest on a further run, with no atom moved and the spins started along c. All the others leave it out. A small change in Ce's spin doesn't show that the coupling matters little.", "The polarisation is averaged over about 0.1 eV.", "The electrons with a U may settle in several states, and this is the lowest that a search found in this cell. The moment on Ce is the spin alone, without the orbital moment, which opposes the spin and is usually larger."], "caution": "Some of these results are doubtful; see the notes after them.", "values": {"magnetic_order": "ferrimagnetic", "kind_of_order_is_decided_in_this_method": false, "net_moment_μB_per_formula_unit": 1.8, "magnetisation_T": 0.066, "site_moments_μB": {"Ce1": [0.96, -1.05], "Ce2": 0.97, "C": -0.05}, "spin_polarisation_at_fermi_level_percent": 2, "with_spin_orbit": {"sizes_of_spin_moments_μB": {"Ce": {"from": 0.93, "to": 1.05}}, "net_spin_moment_μB_per_formula_unit": 1.59}, "without_it_on_the_same_k_points": {"sizes_of_spin_moments_μB": {"Ce": {"from": 0.94, "to": 1.06}}, "net_spin_moment_μB_per_formula_unit": 1.6}, "list_of_orders": [{"order": "spins opposed in none of the Ce2–Ce2 pairs at 3.47 Å, none of the Ce1–Ce2 pairs at 3.68 Å, all of the Ce2–Ce2 pairs at 5.33 Å, none of the Ce1–Ce2 pairs at 6.35 Å and all of the Ce2–Ce2 pairs at 6.71 Å", "energy_meV_per_magnetic_atom": -8.8}, {"order": "spins opposed in none of the Ce2–Ce2 pairs at 3.47 Å, all of the Ce1–Ce2 pairs at 3.68 Å, all of the Ce2–Ce2 pairs at 5.33 Å, all of the Ce1–Ce2 pairs at 6.35 Å and all of the Ce2–Ce2 pairs at 6.71 Å", "energy_meV_per_magnetic_atom": -8.2}, {"order": "the ground state's order (spins opposed in none of the Ce2–Ce2 pairs at 3.47 Å, half of the Ce1–Ce2 pairs at 3.68 Å, none of the Ce2–Ce2 pairs at 5.33 Å, half of the Ce1–Ce2 pairs at 6.35 Å and none of the Ce2–Ce2 pairs at 6.71 Å)", "energy_meV_per_magnetic_atom": -8.0}, {"order": "parallel spins", "energy_meV_per_magnetic_atom": 0}]}, "structure": {"cell": {"a": 18.342, "b": 4.042, "c": 8.823, "beta": 105.05}, "sites": [["Ce", "4i", 0.1436, 0, 0.0766], ["Ce", "4i", 0.5003, 0, 0.1968], ["C", "2a", 0, 0, 0], ["I", "2c", 0, 0, 0.5], ["Br", "4i", 0.3288, 0, 0.1645], ["Br", "4i", 0.3311, 0, 0.662]], "relaxed_in": "r²SCAN+U (U = 1 eV on Ce)", "starting_structure": "a calculated one from the Open Quantum Materials Database"}, "ground_state": {"method": "r²SCAN+U", "program": "dft", "energy_above_hull_meV_per_atom": 0}, "notes_on_the_results": {"notes": ["By their coarse meshes of k-points, the list's energies can be several meV off.", "The magnetic order is undecided, since the lowest states are too close to rank with confidence. One of them has opposed spins and no net moment, and the values are for another. Spins are parallel out to 3.47 Å, and opposed in half of the Ce1–Ce2 pairs at 3.68 Å and in none of the Ce1–Ce1 pairs at 4.04 Å. The pairs that I or Br bridges at over 140° are Ce–Br–Ce at 6.35 Å (172°), half opposed; and Ce–I–Ce at 6.71 Å (180°), all parallel.", "This is the lowest state found from 27 collinear starts. The list's distances and energies, per Ce, are from rougher runs with fewer k-points, on the structure relaxed from parallel spins. With the two compared states relaxed and with the full k-points, this state lies 5.0 meV per Ce below parallel spins. The order that is lowest in the list ends 3.4 meV per Ce above this one. The list leaves out further states, from −8.0 up.", "In its magnetic order, a distortion shifts atoms by up to 0.02 Å, which is averaged out in the structure that is given.", "The crystal comes out as a metal with its U, which suits insulators: a U favours moments, and an order of charges or orbitals that would open a gap can be missed."]}}